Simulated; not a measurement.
{"series": "Ions by the loss of OH from SiClₙ(OH), in the gas", "what_changes": "the number of Cl ligands, n", "about": "These values are gathered from the members' own records, and the series may have further members that aren't given here. A pair of members is compared in the methods that have both. The methods disagree on it if two put it in opposite orders, each by more than any stated margin, and it's otherwise too close to tell if one is within that margin. Signs are counted likewise. A percentage is null where the mean size is within the margin. Agreement between methods doesn't show that they're right.", "quantities": [{"quantity": "the threshold at 0 K of dissociative attachment, with the electron on what is lost, in eV", "methods_and_checks": ["A threshold is the least energy that an electron has to bring for the parts at rest, with no barrier or resonance calculated, and a negative one means that the step gives out energy. Single points in PySCF, in a triple-zeta basis with diffuse functions (quadruple zeta for CCSD(T)), on ωB97X-D3(BJ) structures, with a shared spin–orbit shift and, unless the value is vertical, zero-point energy. A member may never have been made. Each ion has the lowest form that any start reached. Other isomers weren't searched for, and may lie lower. Thresholds of attachment aren't checked against measurements."], "members": [{"member": "e⁻ + Si(OH) → Si + OH⁻", "ωB97M-V": 3.39, "PBE0-D3(BJ)": 3.37, "r²SCAN-D4": 3.36, "B2GP-PLYP-D3(BJ)": 3.28, "CCSD(T)": 3.24}, {"member": "e⁻ + SiCl(OH) → SiCl + OH⁻", "ωB97M-V": 3.67, "PBE0-D3(BJ)": 3.55, "r²SCAN-D4": 3.54, "B2GP-PLYP-D3(BJ)": 3.52, "CCSD(T)": 3.53}, {"member": "e⁻ + SiCl2(OH) → SiCl2 + OH⁻", "ωB97M-V": 1.69, "PBE0-D3(BJ)": 2.01, "r²SCAN-D4": 2.13, "B2GP-PLYP-D3(BJ)": 1.84, "CCSD(T)": 1.77}, {"member": "e⁻ + SiCl3(OH) → SiCl3 + OH⁻", "ωB97M-V": 3.85, "PBE0-D3(BJ)": 3.7, "r²SCAN-D4": 3.66, "B2GP-PLYP-D3(BJ)": 3.73, "CCSD(T)": 3.8}], "agreement": {"margin": 0.05, "all methods": {"on_each_member's_sign": {"agree": 4, "disagree": 0}, "on_each_pair's_order": {"agree": 6, "disagree": 0}}, "PBE0-D3(BJ) against ωB97M-V": {"on_each_member's_sign": {"agree": 4, "disagree": 0}, "on_each_pair's_order": {"agree": 6, "disagree": 0}, "mean_difference": 0.0075, "mean_absolute_difference_as_percent_of_the_mean_size": 4.8, "mean_absolute_difference_in_changes_between_members_as_percent_of_their_mean_size": 22.3}, "r²SCAN-D4 against ωB97M-V": {"on_each_member's_sign": {"agree": 4, "disagree": 0}, "on_each_pair's_order": {"agree": 6, "disagree": 0}, "mean_difference": 0.0225, "mean_absolute_difference_as_percent_of_the_mean_size": 6.3, "mean_absolute_difference_in_changes_between_members_as_percent_of_their_mean_size": 29.4}, "B2GP-PLYP-D3(BJ) against ωB97M-V": {"on_each_member's_sign": {"agree": 4, "disagree": 0}, "on_each_pair's_order": {"agree": 6, "disagree": 0}, "mean_difference": -0.0575, "mean_absolute_difference_as_percent_of_the_mean_size": 4.2, "mean_absolute_difference_in_changes_between_members_as_percent_of_their_mean_size": 13.5}, "CCSD(T) against ωB97M-V": {"on_each_member's_sign": {"agree": 4, "disagree": 0}, "on_each_pair's_order": {"agree": 6, "disagree": 0}, "mean_difference": -0.065, "mean_absolute_difference_as_percent_of_the_mean_size": 3.3, "mean_absolute_difference_in_changes_between_members_as_percent_of_their_mean_size": 11.5}}}, {"quantity": "the threshold at 0 K of dissociative ionisation, in eV", "methods_and_checks": ["A threshold is the least energy that an electron has to bring for the parts at rest, with no barrier or resonance calculated, and a negative one means that the step gives out energy. Single points in PySCF, in a triple-zeta basis with diffuse functions (quadruple zeta for CCSD(T)), on ωB97X-D3(BJ) structures, with a shared spin–orbit shift and, unless the value is vertical, zero-point energy. A member may never have been made. Each ion has the lowest form that any start reached. Other isomers weren't searched for, and may lie lower. The check that follows covers only the members that are marked as within it. On 16 measured thresholds of dissociative ionisation (of halomethanes, three hydrides and three carbonyls), ωB97M-V is off by a mean of 0.25 eV (2.1%), which passes the limit of 3% that was set beforehand, as do its trends."], "members": [{"member": "e⁻ + Si(OH) → Si⁺ + OH + 2 e⁻", "ωB97M-V": 12.99, "PBE0-D3(BJ)": 13.15, "r²SCAN-D4": 13.27, "B2GP-PLYP-D3(BJ)": 13.02, "CCSD(T)": 13.14}, {"member": "e⁻ + SiCl(OH) → SiCl⁺ + OH + 2 e⁻", "ωB97M-V": 12.49, "PBE0-D3(BJ)": 12.57, "r²SCAN-D4": 12.63, "B2GP-PLYP-D3(BJ)": 12.54, "CCSD(T)": 12.61}, {"member": "e⁻ + SiCl2(OH) → SiCl2⁺ + OH + 2 e⁻", "ωB97M-V": 13.02, "PBE0-D3(BJ)": 13.05, "r²SCAN-D4": 13.07, "B2GP-PLYP-D3(BJ)": 13.08, "CCSD(T)": 13.17}, {"member": "e⁻ + SiCl3(OH) → SiCl3⁺ + OH + 2 e⁻", "ωB97M-V": 13.31, "PBE0-D3(BJ)": 13.23, "r²SCAN-D4": 13.25, "B2GP-PLYP-D3(BJ)": 13.3, "CCSD(T)": 13.41}], "agreement": {"margin": 0.05, "all methods": {"on_each_member's_sign": {"agree": 4, "disagree": 0}, "on_each_pair's_order": {"agree": 4, "disagree": 1, "too_close_to_tell": 1}}, "PBE0-D3(BJ) against ωB97M-V": {"on_each_member's_sign": {"agree": 4, "disagree": 0}, "on_each_pair's_order": {"agree": 5, "disagree": 0, "too_close_to_tell": 1}, "mean_difference": 0.0475, "mean_absolute_difference_as_percent_of_the_mean_size": 0.7, "mean_absolute_difference_in_changes_between_members_as_percent_of_their_mean_size": 30.9}, "r²SCAN-D4 against ωB97M-V": {"on_each_member's_sign": {"agree": 4, "disagree": 0}, "on_each_pair's_order": {"agree": 4, "disagree": 0, "too_close_to_tell": 2}, "mean_difference": 0.103, "mean_absolute_difference_as_percent_of_the_mean_size": 1.0, "mean_absolute_difference_in_changes_between_members_as_percent_of_their_mean_size": 44.6}, "B2GP-PLYP-D3(BJ) against ωB97M-V": {"on_each_member's_sign": {"agree": 4, "disagree": 0}, "on_each_pair's_order": {"agree": 5, "disagree": 0, "too_close_to_tell": 1}, "mean_difference": 0.0325, "mean_absolute_difference_as_percent_of_the_mean_size": 0.3, "mean_absolute_difference_in_changes_between_members_as_percent_of_their_mean_size": 9.2}, "CCSD(T) against ωB97M-V": {"on_each_member's_sign": {"agree": 4, "disagree": 0}, "on_each_pair's_order": {"agree": 5, "disagree": 0, "too_close_to_tell": 1}, "mean_difference": 0.13, "mean_absolute_difference_as_percent_of_the_mean_size": 1.0, "mean_absolute_difference_in_changes_between_members_as_percent_of_their_mean_size": 7.2}}}, {"quantity": "the threshold at 0 K of dissociative attachment, with the electron on what remains, in eV", "methods_and_checks": ["A threshold is the least energy that an electron has to bring for the parts at rest, with no barrier or resonance calculated, and a negative one means that the step gives out energy. Single points in PySCF, in a triple-zeta basis with diffuse functions (quadruple zeta for CCSD(T)), on ωB97X-D3(BJ) structures, with a shared spin–orbit shift and, unless the value is vertical, zero-point energy. A member may never have been made. Each ion has the lowest form that any start reached. Other isomers weren't searched for, and may lie lower. Thresholds of attachment aren't checked against measurements."], "members": [{"member": "e⁻ + Si(OH) → Si⁻ + OH", "ωB97M-V": 3.82, "PBE0-D3(BJ)": 3.51, "r²SCAN-D4": 3.45, "B2GP-PLYP-D3(BJ)": 3.77, "CCSD(T)": 3.62}, {"member": "e⁻ + SiCl(OH) → SiCl⁻ + OH", "ωB97M-V": 4.26, "PBE0-D3(BJ)": 3.82, "r²SCAN-D4": 3.78, "B2GP-PLYP-D3(BJ)": 4.1, "CCSD(T)": 4.08}, {"member": "e⁻ + SiCl2(OH) → SiCl2⁻ + OH", "ωB97M-V": 2.32, "PBE0-D3(BJ)": 2.29, "r²SCAN-D4": 2.4, "B2GP-PLYP-D3(BJ)": 2.41, "CCSD(T)": 2.38}, {"member": "e⁻ + SiCl3(OH) → SiCl3⁻ + OH", "ωB97M-V": 2.53, "PBE0-D3(BJ)": 2.48, "r²SCAN-D4": 2.58, "B2GP-PLYP-D3(BJ)": 2.62, "CCSD(T)": 2.67}], "agreement": {"margin": 0.05, "all methods": {"on_each_member's_sign": {"agree": 4, "disagree": 0}, "on_each_pair's_order": {"agree": 6, "disagree": 0}}, "PBE0-D3(BJ) against ωB97M-V": {"on_each_member's_sign": {"agree": 4, "disagree": 0}, "on_each_pair's_order": {"agree": 6, "disagree": 0}, "mean_difference": -0.207, "mean_absolute_difference_as_percent_of_the_mean_size": 6.4, "mean_absolute_difference_in_changes_between_members_as_percent_of_their_mean_size": 21.0}, "r²SCAN-D4 against ωB97M-V": {"on_each_member's_sign": {"agree": 4, "disagree": 0}, "on_each_pair's_order": {"agree": 6, "disagree": 0}, "mean_difference": -0.18, "mean_absolute_difference_as_percent_of_the_mean_size": 7.6, "mean_absolute_difference_in_changes_between_members_as_percent_of_their_mean_size": 29.5}, "B2GP-PLYP-D3(BJ) against ωB97M-V": {"on_each_member's_sign": {"agree": 4, "disagree": 0}, "on_each_pair's_order": {"agree": 6, "disagree": 0}, "mean_difference": -0.0075, "mean_absolute_difference_as_percent_of_the_mean_size": 3.0, "mean_absolute_difference_in_changes_between_members_as_percent_of_their_mean_size": 12.5}, "CCSD(T) against ωB97M-V": {"on_each_member's_sign": {"agree": 4, "disagree": 0}, "on_each_pair's_order": {"agree": 6, "disagree": 0}, "mean_difference": -0.045, "mean_absolute_difference_as_percent_of_the_mean_size": 4.5, "mean_absolute_difference_in_changes_between_members_as_percent_of_their_mean_size": 17.7}}}]}